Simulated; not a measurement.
{"formula": "SnGe7Te8", "space_group": "R3m", "property": "surface energy and band edges", "of": {"face": "(0 0 0 1)", "terminations": ["Sn, with 4 Te at 2.10 Å beneath it as cut", "3 Ge, with 4 Te at 1.47 Å beneath it as cut"]}, "method": {"name": "r²SCAN+rVV10 on a slab", "program": "dft"}, "notes": ["The slab's two sides differ, so its energy and stress are their means, and any pair of numbers is in the order of the terminations.", "The slab is bare and stoichiometric. A learned potential (PET-OMat) chose its cut.", "The values leave out spin–orbit coupling.", "The remaining notes are on the crystal's structure and ground state.", "The ground state's two gaps alone don't show whether spin–orbit coupling has inverted the bands."], "caution": "Some of these results are doubtful; see the notes after them.", "structure": {"cell": {"a": 8.415, "c": 21.837}, "sites": [["Sn", "3a", 0, 0, 0], ["Ge", "3a", 0, 0, 0.4979], ["Ge", "9b", 0.1672, 0.8328, 0.3267], ["Ge", "9b", 0.1662, 0.8338, 0.8279], ["Te", "3a", 0, 0, 0.2611], ["Te", "3a", 0, 0, 0.7614], ["Te", "9b", 0.1619, 0.8381, 0.5923], ["Te", "9b", 0.1685, 0.8315, 0.0964]], "relaxed_in": "r²SCAN+rVV10", "starting_structure": "an ordered model of a disordered alloy, made by putting other elements into a structure from the Materials Project or the Crystallography Open Database and relaxing it with the learned potential PET-OMat", "slab": {"atoms": 48, "thickness_A": 21.8, "surface_cell": {"a": 8.42, "b": 8.42, "gamma": 120.0}}}, "values": {"mean_surface_energy_J_per_m2": null, "ionisation_energy_eV": null, "electron_affinity_eV": null}, "ground_state": {"method": "r²SCAN+rVV10", "program": "dft", "energy_above_hull_meV_per_atom": 30, "magnetic_order": "none"}, "notes_on_the_results": {"notes": ["As cut, the slab seems to have an electric field inside, from a polar cut or from charge that passes between its sides, and it wasn't relaxed. Another termination of this face needn't have one. Such a field tilts a slab's levels, and makes its energy depend on its thickness. So its figures are unreliable, and none is given as a value.", "The cut breaks 4.9 Sn–Te (2.98 Å) bonds per nm², besides 14.7 Ge–Te (3.28 to 3.30 Å) contacts, for the two new faces together.", "The remaining notes are on the crystal's structure and ground state.", "In r²SCAN+rVV10, a gap as narrow as this crystal's is often half the real one, or less."], "on_the_method": {"known_error": "None applies, since it gives no value."}}, "run_times": {"this_property": ["The learned potential PET-OMat, first guess at the structure, which DFT may not use (16 atoms): 10 s on 4 vCPUs (Intel Xeon).", "The learned potential PET-OMat, screening and relaxations of candidate slabs, 5 runs (at most 128 atoms): from 44 s (1 face) to 3.5 min (13 faces) on 16 vCPUs, summing to 7.8 min.", "r²SCAN+rVV10 single point, 29 runs: from 15 s (48 atoms, 4 k-points, cell with vacuum) to 6.6 min (96 atoms, 28 k-points, cell with vacuum) on 16 vCPUs, summing to 48 min.", "r²SCAN+rVV10 single point, 6 runs: from 32 s (16 atoms, 80 k-points) to 2.8 min (32 atoms, 40 k-points) on 4 vCPUs, summing to 8.1 min.", "r²SCAN+rVV10 relaxation in a fixed cell (48 atoms, 9 k-points, cell with vacuum, 5 steps): 6 s on one H100 GPU.", "r²SCAN+rVV10 relaxation in a fixed cell, 7 runs (cell with vacuum): from 58 s (48 atoms, 9 k-points, 5 steps) to 3.3 min (80 atoms, 9 k-points, 6 steps) on 16 vCPUs (AMD EPYC), summing to 14 min.", "r²SCAN+rVV10 single point with band energies, 4 runs (80 atoms, cell with vacuum): from 4.2 min (12 k-points, bands at 17 k-points) to 5.0 min (8 k-points, bands at 15 k-points) on 16 vCPUs, summing to 18 min.", "r²SCAN+rVV10 single point with band energies (16 atoms, 50 k-points, bands at 1 k-point): 17 s on 4 vCPUs (AMD EPYC).", "HSE06 single point with band energies (16 atoms, 50 k-points, bands at 3 k-points): 63 s on 16 vCPUs (AMD EPYC).", "HSE06 single point, 4 runs (48 atoms, 4 k-points, cell with vacuum): 31 to 87 min each on 32 vCPUs (AMD EPYC), summing to 4.2 h.", "Together these used 158 vCPU-hours and 6 s of an H100.", "These runs were for 9 cuts of its faces together."]}}